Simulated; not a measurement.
{"formula": "FeGe4P4", "space_group": "P1", "property": "relaxed structure and formation energy", "method": {"name": "r²SCAN", "program": "dft", "known_error": "On compounds other than oxides and halides in our tests, it missed measured formation enthalpies by 0.06 eV per atom and volumes by 1.6% on average. Its competing phases and elements may have used any of our builds. Put on one zero, their energies agreed within 0.13 meV per atom in nine of ten, but about one magnetic run in fifty ended in another state."}, "notes": ["A learned potential took the relaxation's first steps, and DFT finished it. No distortion of lower symmetry was looked for, except any that an order of spins or orbitals brings, so the crystal may be unstable against one.", "The hull is built from a list of measured and predicted phases of these elements, in the same method. Most of those were relaxed by a learned potential and then loosely by DFT, which in a few left the potential's cell as it was.", "In our tests the cohesive energies of 22 transition metals missed by 0.4 eV per atom on average, and a compound carries its elements' errors in proportion.", "A label such as Ge1 counts that element's sites, in the structure's order.", "Our list of phases has no other structure of this formula, so none was compared.", "r²SCAN puts the magnetic metals Cr, Fe and Co too low in energy beside many of their compounds, so one that has been made can seem unstable, most of all where that element is among its competing phases. In our tests, the formation energies of CoSb, Co₂P, Zr₂Co, HfCo₂, FeGe, FeSi and Cr₃Si lay about 0.1 to 0.2 eV per atom above measured ones, but those of Pt's alloys with Cr or Fe (CrPt₃, FePt, FePt₃ and Fe₃Pt) lay about as far below."], "values": {"formation_energy_eV_per_atom": -0.124, "energy_above_hull_meV_per_atom": 72, "cohesive_energy_eV_per_atom": 3.87, "band_gap_eV": 1.09, "gap_is_direct": false, "least_direct_gap_eV": 1.25, "density_g_per_cm3": 5.01, "volume_Å3_per_atom": 17.33, "magnetic_order": "none", "dimensions_of_bonding": 3, "is_polar": true, "nearest_neighbours_Å": {"Fe–P": 2.26, "Ge–P": 2.3}, "neighbours": {"Fe": "3 P (2 at 2.26 and 1 at 2.29 Å) and 3 Ge (1 at 2.38, 1 at 2.40 and 1 at 2.41 Å)", "Ge1": "4 P (1 at 2.30, 1 at 2.32 and 2 at 2.34 Å) [GeP₄ tetrahedron, angles 101 to 123°]", "Ge2, Ge3 and Ge4": "3 P at 2.33 to 2.40 Å and 1 Fe at 2.38 to 2.41 Å [GeP₃, with angles of 88 to 111°]", "P1, P2 and P3": "1 Fe at 2.26 to 2.29 Å and 3 Ge at 2.30 to 2.40 Å", "P4": "4 Ge (1 at 2.32, 1 at 2.33 and 2 at 2.38 Å)"}, "shortest_distances_of_other_pairs_Å": {"Ge–Ge": 3.09}, "lowest_mixture_of_other_formulas": [{"formula": "FeP4", "space_group": "C2/c", "share_of_atoms": 0.556, "formation_energy_eV_per_atom": -0.353, "structure_is_from": "the Materials Project"}, {"formula": "Ge", "share_of_atoms": 0.444}], "energy_above_that_mixture_meV_per_atom": 72}, "structure": {"cell": {"a": 5.015, "b": 5.696, "c": 6.232, "alpha": 85.43, "beta": 68.57, "gamma": 70.45}, "sites": [["Fe", "1a", 0, 0, 0], ["Ge", "1a", 0.2385, 0.3273, 0.4275], ["Ge", "1a", 0.3456, 0.5839, 0.8851], ["Ge", "1a", 0.6757, 0.7654, 0.2153], ["Ge", "1a", 0.8419, 0.963, 0.6921], ["P", "1a", 0.1503, 1.0018, 0.3008], ["P", "1a", 0.3185, 0.2039, 0.7722], ["P", "1a", 0.6429, 0.3807, 0.1135], ["P", "1a", 0.761, 0.6288, 0.5624]], "relaxed_in": "r²SCAN", "before_relaxation": {"source": "a calculated one from the Alexandria database", "space_group": "P1", "cell": {"a": 5.046, "b": 5.718, "c": 6.272, "alpha": 85.5, "beta": 68.63, "gamma": 70.53}, "sites": [["Fe", "1a", 0, 0, 0], ["Ge", "1a", 0.2399, 0.3267, 0.4269], ["Ge", "1a", 0.3427, 0.5835, 0.8864], ["Ge", "1a", 0.6761, 0.766, 0.2143], ["Ge", "1a", 0.8416, 0.9633, 0.6926], ["P", "1a", 0.1493, 0.9998, 0.299], ["P", "1a", 0.316, 0.2013, 0.7739], ["P", "1a", 0.6464, 0.3782, 0.1116], ["P", "1a", 0.7596, 0.6272, 0.5623]]}}, "notes_on_the_results": {"notes": ["Through its 3 P, Fe shares corners with 9 Ge. Through its 4 P, Ge1 shares corners with 3 Fe and 9 Ge (Ge–P–Ge 88 to 124°). Through their 3 P, Ge2 to Ge4 each share corners with 2 Fe and 7 Ge (Ge–P–Ge 88 to 124°).", "The formation energy is relative to ferromagnetic bcc Fe, diamond Ge and black P (measured enthalpies usually start from red P or else from white P, which lies higher).", "The relaxed crystal is itself among the listed phases, one built by analogy with a form of FeSi₄P₄.", "No moments survive from a start with parallel spins.", "The band gap is indirect, from Γ to the zone-boundary point k = (0.5, 0, 0.5). The least direct gap lies at a point near k = (0.29, 0, 0). Here k is in the reciprocal axes of the conventional cell.", "At its size, the gap in r²SCAN is typically 20 to 40% too narrow, by our tests, and can be under half the real one."]}, "run_times": {"relaxation_and_ground_state": ["The learned potential PET-OMat, first guess at the structure, which DFT may not use (9 atoms): 8 s on 4 vCPUs (Intel Xeon).", "r²SCAN single point (9 atoms, 75 k-points, spin-polarised): 25 s on 4 vCPUs (AMD EPYC).", "r²SCAN single point (9 atoms, 280 k-points): 10 s on 16 vCPUs (AMD EPYC).", "r²SCAN relaxation (9 atoms, 75 k-points, 6 steps): 9 s on 16 vCPUs (AMD EPYC).", "r²SCAN single point with band energies (9 atoms, 75 k-points, bands at 246 k-points): 12 s on 16 vCPUs (AMD EPYC).", "r²SCAN single point with band energies, 2 runs (9 atoms, 75 k-points): 10 s (bands at 30 k-points) and 20 s (bands at 83 k-points) on 4 vCPUs (AMD EPYC).", "Together these used 12 vCPU-minutes."]}}